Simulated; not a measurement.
{"formula": "MgV4Ru5", "space_group": "P4/mmm", "property": "electric field gradients and quadrupole couplings", "method": {"name": "r²SCAN", "program": "dft", "known_error": "In our tests on 74 crystals, none a known magnet or with a U, 83 quadrupole couplings lay typically 10% from the measured ones, but small ones can be far off, and in four salts with nearly degenerate d orbitals Fe's Mössbauer splittings were mostly 1.6 to 3 times too large."}, "notes": ["The gradients are for atoms at rest. Vzz is the tensor's principal value of largest size. A coupling is the size of eQVzz/h, for the isotope's tabulated quadrupole moment Q (Stone, IAEA, INDC(NDS)-0833, 2021). A site's number counts its element's sites in the structure's order.", "The gradients are those of the magnetic state, whose order, uneven filling of the orbitals or slight distortion can give a site a gradient or an asymmetry that the structure's symmetry forbids. Where it makes a site's atoms differ, the largest is given. An NQR line leaves out the hyperfine field of that order, which would split it."], "caution": "Some of these results are doubtful; see the notes after them.", "values": {"sites": {"Mg": {"Vzz_1e21_V_per_m2": 0.06, "asymmetry": 0.0, "isotope": "25Mg", "quadrupole_coupling_size_MHz": 0.297, "highest_NQR_line_MHz": 0.089}, "V1": {"Vzz_1e21_V_per_m2": 0.91, "asymmetry": 0.0, "Vzz_axis": "along c", "isotope": "51V", "quadrupole_coupling_size_MHz": 1.14, "highest_NQR_line_MHz": 0.244}, "V2": {"Vzz_1e21_V_per_m2": 0.18, "asymmetry": 0.0, "Vzz_axis": "along c", "isotope": "51V", "quadrupole_coupling_size_MHz": 0.221, "highest_NQR_line_MHz": 0.047}, "Ru1": {"Vzz_1e21_V_per_m2": -0.87, "asymmetry": 0.0, "isotope": "101Ru", "quadrupole_coupling_size_MHz": 9.66, "highest_NQR_line_MHz": 2.9}, "Ru2": {"Vzz_1e21_V_per_m2": 1.31, "asymmetry": 0.0, "isotope": "101Ru", "quadrupole_coupling_size_MHz": 14.5, "highest_NQR_line_MHz": 4.36}, "Ru3": {"Vzz_1e21_V_per_m2": -1.75, "asymmetry": 0.0, "isotope": "101Ru", "quadrupole_coupling_size_MHz": 19.5, "highest_NQR_line_MHz": 5.85}}}, "structure": {"cell": {"a": 2.994, "c": 15.288}, "sites": [["Mg", "1a", 0, 0, 0], ["V", "2g", 0, 0, 0.2006], ["V", "2g", 0, 0, 0.4011], ["Ru", "1d", 0.5, 0.5, 0.5], ["Ru", "2h", 0.5, 0.5, 0.1159], ["Ru", "2h", 0.5, 0.5, 0.3067]], "relaxed_in": "r²SCAN", "starting_structure": "a calculated one from the Alexandria database"}, "ground_state": {"method": "r²SCAN", "program": "dft", "energy_above_hull_meV_per_atom": 7, "magnetic_order": "ferromagnetic", "kind_of_order_is_decided_in_this_method": false}, "notes_on_the_results": {"notes": ["At V2, a coarser mesh of k-points changes the gradient by 5%.", "By Löwdin's projections, V1's d orbitals hold 3.81 electrons, and dxy + dx²−y² − (dxz + dyz)/2 − dz² is +0.06, with z along the axis of Vzz; V2's d orbitals hold 3.80 electrons, and dxy + dx²−y² − (dxz + dyz)/2 − dz² is 0.00, with z along the axis of Vzz. These counts move charge from anions to cations, so they compare only between sites with like neighbours, and to about 0.03 electron. A positive imbalance makes Vzz more positive, but uneven p orbitals, which aren't counted, often outweigh it.", "At Mg, Ru1, Ru2 and Ru3, a coarser mesh of k-points may change the gradient by up to a quarter, or by 0.04 × 10²¹ V/m² where it is small.", "The remaining notes are on the crystal's structure and ground state.", "The magnetic order is undecided, since the lowest states are too close to rank with confidence. DFT often gives a metal weak moments that the real one lacks, so this one's may not be real."]}, "run_times": {"this_property": ["r²SCAN single point with electric field gradients, 2 runs (10 atoms, spin-polarised): 46 s (1,350 k-points) and 74 s (2,888 k-points) on 16 vCPUs (AMD EPYC).", "r²SCAN single point (10 atoms, 676 k-points, spin-polarised): 18 s on 16 vCPUs (AMD EPYC).", "Together these used 37 vCPU-minutes."]}}